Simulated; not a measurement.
{"formula": "Zr6Ir2N", "space_group": "P2_1/c", "property": "Bader charges", "method": {"name": "r²SCAN, with Bader's analysis of the density", "program": "our DFT code", "known_error": "In our tests on over 100 crystals, our DFT code's and VASP's mean charges of an element differed by 0.01 e in the median, and by about 0.3 e at most, in perchlorates, where our DFT code's match a calculation with all the electrons."}, "notes": ["Sites are numbered by element in the order of the structure's list, and are given only where an element's atoms differ by 0.05 e or more.", "A Bader charge is not an oxidation state: in a salt it's usually smaller, and in an alloy it also counts how the atoms share the space.", "Our own script averages the atoms' charges, and gives any maximum of the density on a bond between two like atoms of a non-metal or metalloid to those atoms.", "Electrons between the atoms, as in an electride, count as an atom's unless the density has a maximum there.", "The values leave out spin–orbit coupling."], "values": {"mean_charges_e": {"Zr": 1.29, "Ir": -2.88, "N": -1.95}, "charges_of_unlike_sites_e": {"Zr1": 1.34, "Zr2": 1.17, "Zr3": 1.36}, "mean_basin_volumes_Å3": {"Zr": 16.9, "Ir": 30.4, "N": 12.7}}, "structure": {"cell": {"a": 5.995, "b": 6.459, "c": 10.691, "beta": 122.22}, "sites": [["Zr", "4e", 0.119, 0.0226, 0.242], ["Zr", "4e", 0.2373, 0.6926, 0.0559], ["Zr", "4e", 0.3635, 0.1846, 0.0574], ["Ir", "4e", 0.3083, 0.0987, 0.7567], ["N", "2a", 0, 0, 0]], "relaxed_in": "r²SCAN", "starting_structure": "a calculated one from the Alexandria database"}, "ground_state": {"method": "r²SCAN", "program": "our DFT code", "energy_above_hull_meV_per_atom": 70, "magnetic_order": "none"}, "run_times": {"this_property": ["Our DFT code, r²SCAN single point with Bader charges (18 atoms, 240 k-points): 21 s on 16 vCPUs (AMD EPYC)."]}}